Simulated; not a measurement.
{"material": "KTaO₃/Ca₀.₅Pb₀.₅HfO₃ on KTaO₃(001)", "family": "junctions of perovskite oxides", "design": {"substrate": "KTaO3", "face": "001", "first": "KTaO3", "second": "Ca0.5Pb0.5HfO3"}, "junction": "KTaO₃/Ca₀.₅Pb₀.₅HfO₃ on KTaO₃(001)", "structure": "perovskite", "substrate": "KTaO₃", "face": "(001)", "method": {"program": "dft", "version": "0.2.0 for most permittivities and relaxations of superlattices", "settings": "PAW at 520 eV. Each layer is relaxed in r²SCAN as a strained bulk crystal. Its band edges are those of a dielectric-dependent hybrid, which is PBE0 with its share of exact exchange set once to the inverse of the layer's electronic permittivity in r²SCAN. r²SCAN adds the shifts from a finer k-mesh and from spin–orbit coupling. The potentials at the atoms of an r²SCAN superlattice line up the two layers, whose middles are held while the interfaces relax, and the barriers are the mean of its two interfaces'."}, "check_against_measurements": {"summary": "The barrier for holes was compared with five measured junctions (Schafranek et al., 2011; Treske et al., 2015; Baniecki et al., 2017; Kim et al., 2019; Hoffmann et al., 2026), which are too few for a verdict. Two of the five are photoemission values that their authors think 0.3 and 0.4 eV too small, and two more junctions were left out since laboratories disagree. Its mean error was 0.58 eV in a value, more than the measured values' mean size of 0.34 eV, and 0.43 eV in a change between two junctions, which beats predicting no change (0.73 eV) only through one of the five. Two barriers calculated as 1.1 eV were measured as 0.16 and 0.30 eV, and one calculated as −0.54 eV as 0.15 eV. HSE06, which hadn't been chosen beforehand, did better on the same five, with 0.37 eV in a value and 0.16 eV in a change. The barrier for electrons did worse than predicting no change, with a mean error of 1.2 eV on six junctions, whose values were derived from valence offsets and gaps, or from tunnelling fits that their authors call underestimates (Kim et al., 2017 and 2019; Cho et al., 2021). Alloys and the gaps are unchecked.", "properties": {"barrier for holes": {"bar": "missed, with too few cases, an error in a change of 0.43 eV, against a bar of 0.35 and 0.73 for predicting no change, and an error in a value of 0.58 eV, against a bar of 0.17", "least_change_taken_as_resolved": "0.75 eV"}}, "failed": {"barrier for electrons": "an error in a change of 0.83 eV, against a bar of 0.13 and 0.27 for predicting no change"}}, "warnings": "An alloy is one small ordered cell, the interfaces are undoped, and the atoms don't vibrate. Whether a layer could be grown, or would relax its strain, separate or take another structure, is untested. Each bulk layer keeps a centre of inversion, so a ferroelectric is calculated unpolarised. The superlattice's free planes can polarise. In five junctions with a titanate, barring their moves in the plane changed the r²SCAN line-up by up to 0.05 eV. Relaxed in the DFT code's r²SCAN, eleven alloys' lattice constants lay from 0.1% below to 0.8% above the interpolated ones, so an alloy's strains can be out by that much. Two B cations in equal amounts are in rock-salt order, whose gap may be far from a random alloy's. The layers share an AO plane at one interface and a BO₂ plane at the other, and the barriers are the mean of the two. Those planes leave no charge even where the cations' valences differ, so any electron gas is left out.", "definitions": "The barrier for electrons is the second layer's conduction edge less the first's, and that for holes is the first's valence edge less the second's. Of the four methods, the last is the result, and the only one that the check against measurements speaks of. The substrate only sets the lattice in the plane. Strain is positive under tension, against a lattice that in an alloy is interpolated linearly between calculated ones.", "barriers_from_the_first_layer_into_the_second_eV": {"r²SCAN": {"electrons": 2.043, "holes": -0.907}, "HSE06": {"electrons": 1.965, "holes": -1.187}, "dielectric-dependent hybrid": {"electrons": 1.952, "holes": -1.142}, "that hybrid with spin–orbit coupling": {"electrons": 1.701, "holes": -1.149}}, "calculated_alignment": "staggered (type II)", "layers": [{"material": "KTaO₃", "is_an_ordered_model_of_an_alloy": false, "strains_along_the_cell_vectors_in_the_plane_percent": [0.0, 0.0], "principal_strains_in_the_plane_percent": [0.0, 0.0], "strain_along_the_growth_percent": -0.0, "mean_bonds_A": {"Ta–O": 1.995}, "mean_B_O_B_angles_degrees": {"in the plane": 180.0, "across the plane": 180.0}, "electronic_permittivity_r2scan": 4.91, "share_of_exact_exchange": 0.204, "orbitals_of_the_edges_r2scan": {"valence": {"O 2p": 1.0}, "conduction": {"Ta 5d": 1.0}}, "gap_eV": {"r²SCAN": 2.626, "HSE06": 3.579, "dielectric-dependent hybrid": 3.922, "that hybrid with spin–orbit coupling": 3.775}, "structure_before_relaxing_A": {"symbols": ["O", "O", "O", "O", "O", "O", "O", "O", "O", "O", "O", "O", "Ta", "Ta", "Ta", "Ta", "K", "K", "K", "K"], "cell": [[5.643, 0.0, 0.0], [0.0, 5.643, 0.0], [0.0, 0.0, 7.98]], "positions": [[1.269675, 1.551825, -0.19951], [4.091175, 1.269675, 0.19951], [1.551825, 4.373325, -0.19951], [4.373325, 4.091175, 0.19951], [0.282136, 0.0, 1.995], [2.539364, 2.8215, 1.995], [1.269675, 1.551825, 4.18951], [4.091175, 1.269675, 3.79049], [1.551825, 4.373325, 4.18951], [4.373325, 4.091175, 3.79049], [-0.282136, 0.0, 5.985], [3.103636, 2.8215, 5.985], [0.0, 0.0, 0.0], [2.8215, 2.8215, 0.0], [0.0, 0.0, 3.99], [2.8215, 2.8215, 3.99], [2.8215, 0.0, 1.995], [0.0, 2.8215, 1.995], [2.8215, 0.0, 5.985], [0.0, 2.8215, 5.985]]}, "structure_after_relaxing_A": {"symbols": ["O", "O", "O", "O", "O", "O", "O", "O", "O", "O", "O", "O", "Ta", "Ta", "Ta", "Ta", "K", "K", "K", "K"], "cell": [[5.643, 0.0, 0.0], [0.0, 5.643, 0.0], [0.0, 0.0, 7.979833]], "positions": [[1.410542, 1.410984, 7.979311], [4.232042, 1.410516, 0.000522], [1.410958, 4.232484, 7.979311], [4.232458, 4.232016, 0.000522], [0.000791, -5.2e-05, 1.994958], [2.820709, 2.821448, 1.994958], [1.410542, 1.410984, 3.990439], [4.232042, 1.410516, 3.989395], [1.410958, 4.232484, 3.990439], [4.232458, 4.232016, 3.989395], [5.642209, 5.2e-05, 5.984875], [2.822291, 2.821552, 5.984875], [0.0, -0.0, 0.0], [2.8215, 2.8215, 0.0], [0.0, -0.0, 3.989917], [2.8215, 2.8215, 3.989917], [2.821659, -0.000217, 1.994958], [-0.000159, 2.821283, 1.994958], [2.821341, 0.000217, 5.984875], [0.000159, 2.821717, 5.984875]]}}, {"material": "Ca₀.₅Pb₀.₅HfO₃", "is_an_ordered_model_of_an_alloy": true, "strains_along_the_cell_vectors_in_the_plane_percent": [-1.47, -1.47], "principal_strains_in_the_plane_percent": [-1.47, -1.47], "strain_along_the_growth_percent": 1.24, "mean_bonds_A": {"Hf–O": 2.076}, "mean_B_O_B_angles_degrees": {"in the plane": 150.8, "across the plane": 154.0}, "electronic_permittivity_r2scan": 4.87, "share_of_exact_exchange": 0.205, "orbitals_of_the_edges_r2scan": {"valence": {"O 2p": 0.732, "Pb 6s": 0.258, "Pb 6p": 0.005}, "conduction": {"O 2s": 0.118, "O 2p": 0.117, "Hf 5s": 0.006, "Hf 6s": 0.02, "Hf 5d": 0.112, "Ca 4s": 0.076, "Pb 6p": 0.543}}, "gap_eV": {"r²SCAN": 3.762, "HSE06": 4.357, "dielectric-dependent hybrid": 4.732, "that hybrid with spin–orbit coupling": 4.327}, "structure_before_relaxing_A": {"symbols": ["O", "O", "O", "O", "O", "O", "O", "O", "O", "O", "O", "O", "Hf", "Hf", "Hf", "Hf", "Ca", "Pb", "Ca", "Pb"], "cell": [[5.643, 0.0, 0.0], [0.0, 5.643, 0.0], [0.0, 0.0, 8.172131]], "positions": [[1.269675, 1.551825, -0.204283], [4.091175, 1.269675, 0.204283], [1.551825, 4.373325, -0.204283], [4.373325, 4.091175, 0.204283], [0.282178, 0.0, 2.043033], [2.539322, 2.8215, 2.043033], [1.269675, 1.551825, 4.290348], [4.091175, 1.269675, 3.881782], [1.551825, 4.373325, 4.290348], [4.373325, 4.091175, 3.881782], [-0.282178, 0.0, 6.129098], [3.103678, 2.8215, 6.129098], [0.0, 0.0, 0.0], [2.8215, 2.8215, 0.0], [0.0, 0.0, 4.086065], [2.8215, 2.8215, 4.086065], [2.8215, 0.0, 2.043033], [0.0, 2.8215, 2.043033], [2.8215, 0.0, 6.129098], [0.0, 2.8215, 6.129098]]}, "structure_after_relaxing_A": {"symbols": ["O", "O", "O", "O", "O", "O", "O", "O", "O", "O", "O", "O", "Hf", "Hf", "Hf", "Hf", "Ca", "Pb", "Ca", "Pb"], "cell": [[5.643, 0.0, 0.0], [0.0, 5.643, 0.0], [0.0, 0.0, 8.200803]], "positions": [[1.160322, 1.660411, 7.903236], [3.925179, 1.107819, 0.385867], [1.717821, 4.535181, 7.814937], [4.482678, 3.982589, 0.297568], [0.497736, -0.010685, 2.050201], [2.436841, 3.05146, 2.050201], [1.160322, 1.660411, 4.397969], [3.925179, 1.107819, 3.714535], [1.717821, 4.535181, 4.486268], [4.482678, 3.982589, 3.802834], [5.145264, 0.010685, 6.150603], [3.206159, 2.59154, 6.150603], [0.0, -0.0, -0.0], [2.8215, 2.8215, 0.0], [0.0, -0.0, 4.100402], [2.8215, 2.8215, 4.100402], [2.846241, -0.200716, 2.050201], [-0.030018, 2.69304, 2.050201], [2.796759, 0.200716, 6.150603], [0.030018, 2.94996, 6.150603]]}}], "superlattice": {"thicknesses_A": {"Ca₀.₅Pb₀.₅HfO₃": 22.6, "KTaO₃": 25.9}, "atoms_held": [1, 3, 6, 8, 11, 14, 17, 20, 23, 26, 29, 31, 34, 36, 39, 42, 45, 48, 51, 53, 56, 59, 63, 66, 70, 73, 76, 79, 82, 85, 89, 92, 95, 98, 102, 105, 108, 111, 115, 118], "structure_before_relaxing_A": {"symbols": ["O", "O", "O", "O", "O", "O", "O", "O", "O", "O", "O", "O", "O", "O", "O", "O", "O", "O", "O", "O", "O", "O", "O", "O", "O", "O", "O", "O", "O", "O", "O", "O", "O", "Hf", "Hf", "Hf", "Hf", "Hf", "Hf", "Hf", "Hf", "Hf", "Hf", "Hf", "Ca", "Ca", "Ca", "Pb", "Pb", "Pb", "Ca", "Ca", "Pb", "Pb", "Pb", "O", "O", "O", "O", "O", "O", "O", "O", "O", "O", "O", "O", "O", "O", "O", "O", "O", "O", "O", "O", "O", "O", "O", "O", "O", "O", "O", "O", "O", "O", "O", "O", "O", "O", "O", "O", "O", "O", "O", "Ta", "Ta", "Ta", "Ta", "Ta", "Ta", "Ta", "Ta", "Ta", "Ta", "Ta", "Ta", "Ta", "K", "K", "K", "K", "K", "K", "K", "K", "K", "K", "K", "K", "K"], "cell": [[5.643, 0.0, 0.0], [0.0, 5.643, 0.0], [0.0, 0.0, 48.486666]], "positions": [[1.160322, 1.660411, 48.189098], [1.160322, 1.660411, 7.903236], [1.160322, 1.660411, 16.104039], [3.925179, 1.107819, 8.58667], [3.925179, 1.107819, 16.787473], [1.717821, 4.535181, 48.100799], [1.717821, 4.535181, 7.814937], [1.717821, 4.535181, 16.01574], [4.482678, 3.982589, 8.498371], [4.482678, 3.982589, 16.699174], [0.497736, 5.632315, 2.050201], [0.497736, 5.632315, 10.251004], [0.497736, 5.632315, 18.451807], [2.436841, 3.05146, 2.050201], [2.436841, 3.05146, 10.251004], [2.436841, 3.05146, 18.451807], [1.160322, 1.660411, 4.397969], [1.160322, 1.660411, 12.598772], [1.160322, 1.660411, 20.799575], [3.925179, 1.107819, 3.714535], [3.925179, 1.107819, 11.915338], [3.925179, 1.107819, 20.116141], [1.717821, 4.535181, 4.486268], [1.717821, 4.535181, 12.687071], [1.717821, 4.535181, 20.887874], [4.482678, 3.982589, 3.802834], [4.482678, 3.982589, 12.003637], [4.482678, 3.982589, 20.20444], [5.145264, 0.010685, 6.150603], [5.145264, 0.010685, 14.351406], [3.206159, 2.59154, 6.150603], [3.206159, 2.59154, 14.351406], [3.206159, 2.59154, 22.552209], [-0.0, -0.0, -0.0], [-0.0, -0.0, 8.200803], [-0.0, -0.0, 16.401606], [2.8215, 2.8215, 8.200803], [2.8215, 2.8215, 16.401606], [-0.0, -0.0, 4.100402], [-0.0, -0.0, 12.301205], [-0.0, -0.0, 20.502008], [2.8215, 2.8215, 4.100402], [2.8215, 2.8215, 12.301205], [2.8215, 2.8215, 20.502008], [2.846241, 5.442284, 2.050201], [2.846241, 5.442284, 10.251004], [2.846241, 5.442284, 18.451807], [5.612982, 2.69304, 2.050201], [5.612982, 2.69304, 10.251004], [5.612982, 2.69304, 18.451807], [2.796759, 0.200716, 6.150603], [2.796759, 0.200716, 14.351406], [0.030018, 2.94996, 6.150603], [0.030018, 2.94996, 14.351406], [0.030018, 2.94996, 22.552209], [1.410542, 1.410984, 24.546644], [1.410542, 1.410984, 32.526477], [1.410542, 1.410984, 40.50631], [4.232042, 1.410516, 24.547688], [4.232042, 1.410516, 32.527521], [4.232042, 1.410516, 40.507354], [4.232042, 1.410516, 0.000522], [1.410958, 4.232484, 24.546644], [1.410958, 4.232484, 32.526477], [1.410958, 4.232484, 40.50631], [4.232458, 4.232016, 24.547688], [4.232458, 4.232016, 32.527521], [4.232458, 4.232016, 40.507354], [4.232458, 4.232016, 0.000522], [0.000791, 5.642948, 26.542124], [0.000791, 5.642948, 34.521957], [0.000791, 5.642948, 42.50179], [2.820709, 2.821448, 26.542124], [2.820709, 2.821448, 34.521957], [2.820709, 2.821448, 42.50179], [1.410542, 1.410984, 28.537605], [1.410542, 1.410984, 36.517438], [1.410542, 1.410984, 44.497271], [4.232042, 1.410516, 28.536561], [4.232042, 1.410516, 36.516394], [4.232042, 1.410516, 44.496227], [1.410958, 4.232484, 28.537605], [1.410958, 4.232484, 36.517438], [1.410958, 4.232484, 44.497271], [4.232458, 4.232016, 28.536561], [4.232458, 4.232016, 36.516394], [4.232458, 4.232016, 44.496227], [5.642209, 5.2e-05, 22.552208], [5.642209, 5.2e-05, 30.532041], [5.642209, 5.2e-05, 38.511874], [5.642209, 5.2e-05, 46.491707], [2.822291, 2.821552, 30.532041], [2.822291, 2.821552, 38.511874], [2.822291, 2.821552, 46.491707], [-0.0, -0.0, 24.547166], [-0.0, -0.0, 32.526999], [-0.0, -0.0, 40.506832], [2.8215, 2.8215, 24.547166], [2.8215, 2.8215, 32.526999], [2.8215, 2.8215, 40.506832], [2.8215, 2.8215, -0.0], [-0.0, -0.0, 28.537083], [-0.0, -0.0, 36.516916], [-0.0, -0.0, 44.496749], [2.8215, 2.8215, 28.537083], [2.8215, 2.8215, 36.516916], [2.8215, 2.8215, 44.496749], [2.821659, 5.642783, 26.542124], [2.821659, 5.642783, 34.521957], [2.821659, 5.642783, 42.50179], [5.642841, 2.821283, 26.542124], [5.642841, 2.821283, 34.521957], [5.642841, 2.821283, 42.50179], [2.821341, 0.000217, 22.552208], [2.821341, 0.000217, 30.532041], [2.821341, 0.000217, 38.511874], [2.821341, 0.000217, 46.491707], [0.000159, 2.821717, 30.532041], [0.000159, 2.821717, 38.511874], [0.000159, 2.821717, 46.491707]]}, "structure_after_relaxing_A": {"symbols": ["O", "O", "O", "O", "O", "O", "O", "O", "O", "O", "O", "O", "O", "O", "O", "O", "O", "O", "O", "O", "O", "O", "O", "O", "O", "O", "O", "O", "O", "O", "O", "O", "O", "Hf", "Hf", "Hf", "Hf", "Hf", "Hf", "Hf", "Hf", "Hf", "Hf", "Hf", "Ca", "Ca", "Ca", "Pb", "Pb", "Pb", "Ca", "Ca", "Pb", "Pb", "Pb", "O", "O", "O", "O", "O", "O", "O", "O", "O", "O", "O", "O", "O", "O", "O", "O", "O", "O", "O", "O", "O", "O", "O", "O", "O", "O", "O", "O", "O", "O", "O", "O", "O", "O", "O", "O", "O", "O", "O", "Ta", "Ta", "Ta", "Ta", "Ta", "Ta", "Ta", "Ta", "Ta", "Ta", "Ta", "Ta", "Ta", "K", "K", "K", "K", "K", "K", "K", "K", "K", "K", "K", "K", "K"], "cell": [[5.643, 0.0, 0.0], [0.0, 5.643, 0.0], [0.0, 0.0, 48.486666]], "positions": [[1.298681, 1.590813, 48.467622], [1.160322, 1.660411, 7.903236], [1.137262, 1.676794, 16.123897], [3.925179, 1.107819, 8.58667], [3.893441, 1.081974, 16.753474], [1.589923, 4.36197, 48.424986], [1.717821, 4.535181, 7.814937], [1.72301, 4.549276, 16.044783], [4.482678, 3.982589, 8.498371], [4.502736, 3.95703, 16.650763], [0.400916, 5.619222, 2.082266], [0.497736, 5.632315, 10.251004], [0.423643, 5.680515, 18.428271], [2.531997, 3.012436, 2.038808], [2.436841, 3.05146, 10.251004], [2.518476, 3.013819, 18.436033], [1.11596, 1.68982, 4.345007], [1.160322, 1.660411, 12.598772], [1.080129, 1.720026, 20.705895], [3.875187, 1.069594, 3.723826], [3.925179, 1.107819, 11.915338], [3.927013, 1.090217, 20.106097], [1.717235, 4.545609, 4.454879], [1.717821, 4.535181, 12.687071], [1.684099, 4.489783, 20.57771], [4.515087, 3.933203, 3.883859], [4.482678, 3.982589, 12.003637], [4.521175, 3.924686, 20.448363], [5.143506, 0.027046, 6.160089], [5.145264, 0.010685, 14.351406], [3.187279, 2.577786, 6.146888], [3.206159, 2.59154, 14.351406], [2.977416, 2.784573, 22.61378], [0.001482, -0.006156, 0.030133], [0.0, 0.0, 8.200803], [-0.027543, 0.001154, 16.379179], [2.8215, 2.8215, 8.200803], [2.826316, 2.819991, 16.388231], [-0.034322, 0.005821, 4.116196], [0.0, 0.0, 12.301205], [0.022411, -0.009798, 20.465311], [2.818895, 2.821488, 4.10233], [2.8215, 2.8215, 12.301205], [2.799704, 2.786558, 20.481147], [2.773011, 5.480615, 1.990764], [2.846241, 5.442284, 10.251004], [2.770636, 5.445754, 18.435407], [5.626459, 2.744867, 2.051408], [5.612982, 2.69304, 10.251004], [5.625709, 2.682095, 18.468043], [2.792767, 0.193155, 6.147814], [2.796759, 0.200716, 14.351406], [0.020358, 2.948641, 6.143386], [0.030018, 2.94996, 14.351406], [-0.014965, 2.936932, 22.48409], [1.425877, 1.410223, 24.548944], [1.410542, 1.410984, 32.526477], [1.414606, 1.416467, 40.49963], [4.253967, 1.420023, 24.63567], [4.232042, 1.410516, 32.527521], [4.232676, 1.416512, 40.509939], [4.019271, 1.288706, 0.345444], [1.416063, 4.22114, 24.529326], [1.410958, 4.232484, 32.526477], [1.414859, 4.234433, 40.497398], [4.242384, 4.235616, 24.628537], [4.232458, 4.232016, 32.527521], [4.232524, 4.234297, 40.507801], [4.300605, 4.099259, 0.251354], [0.039539, 5.638353, 26.57133], [0.000791, 5.642948, 34.521957], [0.020817, 5.646028, 42.48831], [2.805902, 2.823852, 26.570271], [2.820709, 2.821448, 34.521957], [2.807906, 2.832238, 42.502293], [1.417601, 1.4152, 28.565003], [1.410542, 1.410984, 36.517438], [1.42238, 1.424268, 44.513803], [4.240195, 1.414877, 28.546288], [4.232042, 1.410516, 36.516394], [4.238392, 1.428234, 44.450482], [1.419335, 4.236166, 28.566906], [1.410958, 4.232484, 36.517438], [1.420745, 4.237485, 44.5265], [4.238492, 4.236597, 28.548897], [4.232458, 4.232016, 36.516394], [4.232822, 4.240992, 44.464389], [5.551607, -0.020442, 22.613766], [5.642615, 0.001737, 30.542742], [5.642209, 5.2e-05, 38.511874], [5.561421, 0.02669, 46.447949], [2.830284, 2.822125, 30.542862], [2.822291, 2.821552, 38.511874], [2.928835, 2.805986, 46.516764], [-0.006711, 0.064114, 24.573134], [0.0, 0.0, 32.526999], [0.002856, 0.003457, 40.512047], [2.831292, 2.872887, 24.57734], [2.8215, 2.8215, 32.526999], [2.822231, 2.825416, 40.493633], [2.786014, 2.818826, -0.008552], [0.00494, 0.005213, 28.553738], [0.0, 0.0, 36.516916], [0.00159, 0.017751, 44.508171], [2.823212, 2.826913, 28.556206], [2.8215, 2.8215, 36.516916], [2.836449, 2.835531, 44.469686], [2.825621, 5.658738, 26.579383], [2.821659, 5.642783, 34.521957], [2.823974, 5.650933, 42.492528], [5.651805, 2.841497, 26.582606], [5.642841, 2.821283, 34.521957], [5.649946, 2.830617, 42.492227], [2.822682, 0.032504, 22.568499], [2.824859, 0.002097, 30.543847], [2.821341, 0.000217, 38.511874], [2.819689, 0.019399, 46.462043], [0.001963, 2.82343, 30.543793], [0.000159, 2.821717, 38.511874], [0.013068, 2.85206, 46.461337]]}}, "run_times": ["r²SCAN relaxation of a strained layer in the DFT code, 4 runs (20 atoms): 20 to 76 s each on 16 vCPUs (AMD EPYC, Intel Xeon).", "r²SCAN bands and permittivity of a strained layer in the DFT code, 2 runs (20 atoms): 50 to 246 s each on 16 vCPUs (AMD EPYC, Intel Xeon).", "r²SCAN, HSE06, dielectric-dependent hybrid and spin–orbit levels of a strained layer in the DFT code, 2 runs (20 atoms): 105 to 402 s each on 16 vCPUs (AMD EPYC, Intel Xeon).", "r²SCAN relaxation of the superlattice (120 atoms): 388 s on 16 vCPUs (Intel Xeon)."]}